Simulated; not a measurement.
{"formula": "Ni4Rh3", "space_group": "C2/m", "property": "magnetic moments under pressure", "method": {"name": "r²SCAN, from cells of slightly less and more volume with the shape and atoms relaxed, at 0 K", "program": "dft", "known_error": "In our tests of r²SCAN on three strongly magnetic metals, the net moment's fall with pressure was within 12% of the measured one in two of them, but three times too small in YFe₂, and in 29 crystals whose d ln m/d ln V was 1 or more, another meta-GGA found no magnetic order in half, and typically differed by a factor of two in the rest."}, "notes": ["The remaining notes are on the crystal's structure and ground state.", "r²SCAN can give a metal moments that are too large, or that the real one lacks, and can choose the wrong order."], "caution": "The crystal's structure or ground state is in some doubt; see the notes after the results.", "structure": {"cell": {"a": 8.126, "b": 3.643, "c": 5.824, "beta": 98.36}, "sites": [["Ni", "4i", 0.1451, 0, 0.4259], ["Ni", "4i", 0.2849, 0, 0.8544], ["Rh", "2a", 0, 0, 0], ["Rh", "4i", 0.425, 0, 0.2902]], "relaxed_in": "r²SCAN", "starting_structure": "a calculated one from the Alexandria database"}, "values": {"log_moment_slope_with_log_volume": 1.14, "hydrostatic_bulk_modulus_GPa": 227}, "ground_state": {"method": "r²SCAN", "program": "dft", "energy_above_hull_meV_per_atom": 18, "magnetic_order": "ferromagnetic"}, "notes_on_the_results": {"notes": ["With 2% less and more volume (steps of 0.02 in ln V), and the shape and atoms relaxed, in the same magnetic order, the pressure changes by +4.77 and −4.31 GPa, which is a bulk modulus of 227 GPa. Each 1% of volume changes a by 0.33%, b by 0.34% and c by 0.33%, and the angles too.", "The integral of the spin density's size, which is 1.02 μB per atom, changes by −2.27% when squeezed and by +2.27% when stretched, so d ln m/d ln V is 1.14. The net moment changes by −0.126 and +0.125 μB per formula unit.", "The remaining notes are on the crystal's structure and ground state.", "The ground state leaves out spin–orbit coupling, which is strong on Rh, and can change or remove the moments, and with them the order and any gap."]}, "run_times": {"this_property": ["r²SCAN relaxation in a fixed cell, 7 runs (7 atoms, 1,080 k-points, spin-polarised): from 26 s to 66 s (both of those: 4 steps) on 16 vCPUs, summing to 5.3 min."]}}